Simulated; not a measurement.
{"formula": "Rb2HgPb", "space_group": "Cmcm", "property": "refractive index and optical absorption", "method": {"name": "r²SCAN by independent particles, moved to HSE06's gap, without excitons, local fields, phonons or spin–orbit coupling", "program": "dft", "known_error": "In our tests on 54 crystals with direct gaps over 1.2 eV, it missed the refractive index measured below the gap by 3% on average, while Abbe numbers were about a quarter too high, and absorption near the edge was often only half the measured."}, "notes": ["If p, d or f levels of Hg and Pb form a band edge, spin–orbit coupling mixes them, which can brighten a weak or forbidden transition, though not one that parity forbids, and can shrink the spread between polarisations.", "The remaining notes are on the crystal's structure and ground state.", "Without spin–orbit coupling, the gap in r²SCAN of a compound of Pb, Bi or Po can be far wider than the real one, as it is in PbTe and Bi₂Te₃."], "caution": "Some of these results are doubtful; see the notes after them.", "values": {"refractive_index_at_long_wavelengths": 3.72, "electronic_permittivity": 13.9, "refractive_index_at_589_nm": 2.88, "refractive_index_at_589_nm_by_polarisation": {"along a": 1.85, "along b": 3.26, "along c": 3.36}, "birefringence_at_long_wavelengths": 0.862, "birefringence_at_589_nm": 1.505, "abbe_number": null, "onset_of_direct_absorption_at_1_per_μm_eV": 0.66, "onset_above_band_gap_eV": 0.19, "onset_of_direct_absorption_at_10_per_μm_eV": 1.37, "direct_absorption_at_589_nm_per_μm": 85, "efficiency_of_an_ideal_solar_cell_0.5_μm_thick_by_direct_absorption_percent": 11.9}, "structure": {"cell": {"a": 11.489, "b": 8.51, "c": 7.037}, "sites": [["Rb", "8g", 0.1697, 0.3381, 0.25], ["Hg", "4a", 0, 0, 0], ["Pb", "4c", 0, 0.7344, 0.25]], "relaxed_in": "r²SCAN", "starting_structure": "a calculated one from the Alexandria database"}, "ground_state": {"method": "r²SCAN", "program": "dft", "energy_above_hull_meV_per_atom": 6, "magnetic_order": "none"}, "notes_on_the_results": {"notes": ["Every transition is moved up by 0.16 eV, which makes the least direct gap 0.61 eV, as in HSE06. The band gap in HSE06 is 0.47 eV, and without phonons nothing is absorbed between the two.", "The transition across r²SCAN's least direct gap, at Γ, is weak: its Kane energy 2|p|²/m is 0.37 eV, as a mean over polarisations (1.1 along a, 0.00 along b and 0.00 along c). The first transition at that point whose mean Kane energy is 1 eV or more lies 0.81 eV higher.", "Some polarisation reaches 1 per μm at 0.61 eV, and at 1.02 eV all of them do, a spread of 0.41 eV. By axis, it is first reached at 0.61 eV along a, 0.94 eV along b and 1.02 eV along c.", "Up to 8 eV, the mean ε₂, smoothed by 0.1 eV, has peaks of 29 at 1.9 eV, 3.5 at 4.9 eV and 4.1 at 5.6 eV.", "Light of 589 nm lies above the direct gap, so the index there is the real part of a complex one, which we haven't tested and which can change fast with the wavelength. The mean index doesn't rise from 656 nm to 486, where it is 4.09 and 1.43, so it has no Abbe number.", "Sunlight (AM1.5G) offers 66.8 mA/cm² above the band gap of 0.47 eV, of which a film 500 nm thick on a mirror, with no reflection at its front, absorbs 60.0 by direct transitions. With only the radiative loss of a perfect absorber with that gap, a film's efficiency would be 11.9%.", "Spin–orbit coupling, which is left out, widens the least direct gap by 0.11 eV, and may move the onsets by as much.", "The onsets share the error of HSE06's gap. In our tests on 27 semiconductors to which it gave under 1 eV, HSE06 missed the measured gap by 0.2 eV on average."]}, "run_times": {"this_property": ["HSE06 single point with band energies (8 atoms, 60 k-points, bands at 3 k-points): 22 s on 16 vCPUs (Intel Xeon).", "r²SCAN single point with independent-particle optics (8 atoms, 105 k-points, 110 bands, k·p interpolation between the k-points): 65 s on 4 vCPUs (Intel Xeon).", "r²SCAN single point with independent-particle optics (8 atoms, 105 k-points, 1 k-point for the optics, 12 empty bands): 24 s on 4 vCPUs (Intel Xeon).", "Together these used 12 vCPU-minutes."]}}